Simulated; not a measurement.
{"formula": "LaOI", "space_group": "P4/nmm", "property": "phonon spectrum", "method": {"name": "harmonic phonons by finite displacements in r²SCAN+rVV10", "program": "The DFT code for the forces and phonopy 4.13 for the interpolation, with our own scripts for the force constants and sums", "known_error": "In our tests of r²SCAN on insulators without moments, the highest optical frequency at Γ, without any longitudinal shift, was typically 1.3% from the measured one (91 crystals) and the entropy at 298 K 1.2% (62), with nine in ten within about 6 and 4%, but one soft polar mode was 30% too low."}, "notes": ["The force constants are from frozen waves at 12 distinct wavevectors, on a superlattice that is at least 16 Å across.", "The LO–TO splitting is from Born charges and ε∞ found by perturbation theory with r²SCAN.", "The optical frequencies at Γ are without the shift of the longitudinal modes.", "The sums over the modes are given whether or not the crystal survives to each temperature, and leave out anharmonicity and thermal expansion.", "An instability between the calculated wavevectors could be missed, as could a weak one to a uniform strain.", "The Debye temperature is that of a Debye spectrum with the same mean frequency, and can lie far from the usual one, which rests on the sound waves.", "The dispersion's lines are in the reciprocal axes of the conventional cell, and run from Γ up to the wave that doubles the primitive cell. A point with * is interpolated, which is least sure for the lowest branches, and can make a real mode imaginary. At ζ = 0 the longitudinal modes have their shift for that direction.", "The values leave out spin–orbit coupling.", "The remaining notes are on the crystal's structure and ground state.", "The gap in r²SCAN+rVV10 is typically 20 to 30% too narrow, by our tests.", "With spin–orbit coupling a gap in r²SCAN+rVV10 is usually too narrow, so it needn't be nearer the real one than the gap without."], "values": {"has_imaginary_modes": false, "highest_frequency_cm-1": 523, "optical_frequencies_at_gamma_cm-1": [64, 64, 78, 78, 89, 101, 125, 125, 188, 294, 294, 310, 412, 412, 460], "highest_longitudinal_frequency_at_gamma_cm-1": 523, "frequencies_at_zone_boundary_cm-1": {"Z": [21, 21, 26, 56, 56, 77, 82, 82, 118, 125, 125, 189, 294, 294, 310, 412, 412, 523], "X": [61, 61, 70, 70, 88, 88, 102, 102, 106, 106, 189, 189, 328, 328, 356, 356, 453, 453], "R": [61, 61, 76, 76, 78, 78, 104, 104, 106, 106, 190, 190, 327, 327, 356, 356, 454, 454], "M": [81, 81, 82, 82, 91, 91, 117, 117, 124, 124, 207, 207, 276, 276, 290, 290, 513, 513], "A": [81, 81, 84, 84, 89, 89, 117, 117, 125, 125, 206, 206, 276, 276, 291, 291, 512, 512]}, "dispersion_cm-1": {"(ζ, 0, 0)": {"ζ = 0": [0, 0, 0, 64, 64, 78, 89, 93, 101, 125, 125, 188, 293, 310, 412, 412, 430, 460], "ζ = 1/8*": [18, 26, 41, 64, 70, 79, 80, 97, 105, 124, 138, 184, 298, 309, 402, 408, 434, 460], "ζ = 1/4": [40, 46, 64, 70, 74, 76, 85, 94, 118, 120, 162, 178, 308, 312, 376, 396, 442, 460], "ζ = 3/8*": [57, 63, 63, 70, 77, 87, 95, 98, 114, 114, 181, 183, 314, 332, 349, 378, 448, 458], "ζ = 1/2": [61, 61, 70, 70, 88, 88, 102, 102, 106, 106, 189, 189, 328, 328, 356, 356, 453, 453]}, "(ζ, ζ, 0)": {"ζ = 0": [0, 0, 0, 64, 64, 78, 89, 93, 101, 125, 125, 188, 293, 310, 412, 412, 430, 460], "ζ = 1/8*": [26, 36, 55, 69, 70, 77, 82, 93, 113, 134, 138, 181, 290, 307, 396, 397, 446, 463], "ζ = 1/4": [58, 64, 73, 75, 81, 83, 90, 94, 122, 139, 168, 186, 281, 304, 352, 356, 477, 480], "ζ = 3/8*": [77, 78, 79, 81, 88, 91, 101, 109, 121, 133, 195, 201, 276, 297, 303, 309, 503, 503], "ζ = 1/2": [81, 81, 82, 82, 91, 91, 117, 117, 124, 124, 207, 207, 276, 276, 290, 290, 513, 513]}, "(0, 0, ζ)": {"ζ = 0": [0, 0, 0, 64, 64, 78, 78, 89, 113, 125, 125, 188, 293, 293, 310, 412, 412, 523], "ζ = 1/8*": [7, 7, 9, 63, 63, 78, 78, 87, 114, 125, 125, 188, 293, 293, 310, 412, 412, 523], "ζ = 1/4*": [14, 14, 18, 60, 60, 80, 80, 83, 116, 125, 125, 188, 294, 294, 310, 412, 412, 523], "ζ = 3/8*": [19, 19, 24, 57, 57, 79, 81, 81, 117, 125, 125, 189, 294, 294, 310, 412, 412, 523], "ζ = 1/2": [21, 21, 26, 56, 56, 77, 82, 82, 118, 125, 125, 189, 294, 294, 310, 412, 412, 523]}}, "density_of_states": {"bin_width_cm-1": 40, "percent_of_modes": [2, 22, 26, 7, 9, 1, 1, 11, 6, 4, 2, 6, 4, 0]}, "mean_frequency_cm-1": 193, "mean_frequency_by_element_cm-1": {"La": 135, "O": 366, "I": 78}, "debye_temperature_of_the_mean_frequency_K": 370, "widest_gap_cm-1": 69, "branch_groups": [{"branches": 12, "range_cm-1": [0, 207], "kinetic_energy_percent": {"I": 50, "La": 49}}, {"branches": 6, "range_cm-1": [276, 523], "kinetic_energy_percent": {"O": 97}}], "zero_point_energy_meV_per_atom": 35.9, "vibrational_free_energy_meV_per_atom": {"50 K": 35, "100 K": 30, "200 K": 9, "298 K": -22, "600 K": -159, "1000 K": -400}, "vibrational_entropy_J_per_K_mol_atoms": {"50 K": 5.3, "100 K": 13.6, "200 K": 26.1, "298 K": 34.7, "600 K": 51.2, "1000 K": 63.7}, "isochoric_heat_capacity_J_per_K_mol_atoms": {"50 K": 9.0, "100 K": 15.1, "200 K": 20.5, "298 K": 22.6, "600 K": 24.3, "1000 K": 24.7}, "isochoric_specific_heat_at_298_K_J_per_g_K": 0.241, "mean_on_site_force_constant_N_per_m": {"La": 182, "O": 134, "I": 48}, "rms_displacement_along_one_axis_at_298_K_Å": {"La": 0.085, "O": 0.094, "I": 0.113}, "rms_displacement_along_one_axis_at_0_K_Å": {"La": 0.034, "O": 0.057, "I": 0.043}, "rms_displacement_by_axis_at_298_K_Å": {"La": {"c": 0.103, "perpendicular to c": 0.075}, "O": {"c": 0.112, "perpendicular to c": 0.083}, "I": {"c": 0.114, "perpendicular to c": 0.112}}}, "structure": {"origin_choice": 2, "cell": {"a": 4.153, "c": 9.135}, "sites": [["La", "2c", 0.25, 0.25, 0.1297], ["O", "2a", 0.75, 0.25, 0], ["I", "2c", 0.25, 0.25, 0.666]], "relaxed_in": "r²SCAN+rVV10", "starting_structure": "a measured one from the Crystallography Open Database"}, "ground_state": {"method": "r²SCAN+rVV10", "program": "dft", "energy_above_hull_meV_per_atom": 0, "magnetic_order": "none"}, "notes_on_the_results": {"notes": ["The zone's boundary is listed only where a wave doubles the cell. The softest mode there has 57% of its kinetic energy on La and 36% on I, and moves the atoms mostly perpendicular to c."]}, "run_times": {"this_property": ["r²SCAN+rVV10 single point, 20 runs: from 9 s (6 atoms, 64 k-points) to 26 s (12 atoms, 32 k-points) on 4 vCPUs (AMD EPYC), summing to 6.1 min.", "r²SCAN+rVV10 single point, 18 runs (24 atoms, 16 k-points): 12 to 17 s each on 16 vCPUs (AMD EPYC), summing to 4.1 min.", "r²SCAN DFPT permittivity and Born charges with their ground state (6 atoms, 64 k-points, further k-points of its own for the field's response): 25 s on 4 vCPUs (AMD EPYC).", "phonopy, phonon spectrum and thermal properties from given force constants (6 atoms): 1 s on 4 vCPUs (AMD EPYC).", "phonopy, phonon density of states from given force constants (6 atoms): 2 s on 4 vCPUs (AMD EPYC).", "phonopy, phonon dispersion from given force constants (6 atoms): 1 s on 4 vCPUs (AMD EPYC).", "Together these used 93 vCPU-minutes."]}}